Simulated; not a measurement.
{"series": "Interstitials at interface 1, in a stack of amorphous HfO₂ between W(110) electrodes, by the element", "what_changes": "the element", "about": "These values are gathered from the members' own records, and the series may have further members that aren't given here. A pair of members is compared in the methods that have both. The methods disagree on it if two put it in opposite orders, each by more than any stated margin, and it's otherwise too close to tell if one is within that margin. Signs are counted likewise. A percentage is null where the mean size is within the margin. Agreement between methods doesn't show that they're right.", "quantities": [{"quantity": "the formation energy at the electrode's Fermi level, with atoms from their elements, in eV", "methods_and_checks": ["Plane-wave PAW DFT, with waves that fade out about a cutoff of 510 eV and end at 561, a shifted 2×2×1 k-mesh and 0.2 eV of Gaussian smearing, extrapolated to none. The meta-GGA r²SCAN relaxed all the atoms, and so did the screened hybrid HSE06 for a defect that was put over 3.5 Å into the oxide. The other values, with the meta-GGA LAK's and the GGA PBEsol's, are single points on r²SCAN's structures. Each functional's last run had a search for lower electronic states, and a free spin unless a note says otherwise. A hybrid gives the oxide the widest gap of these, and is the least suited to the metal. Against 10 measured barriers for electrons, in stacks with stoichiometric interfaces, HSE06 was 1.34 eV off on average (42% of their size), mostly too low. That failed our check, as it did no better between like cases than predicting no change. Against 8 measured barriers for electrons, in stacks with oxidised interfaces, HSE06 was 0.80 eV off on average (25% of their size), mostly too low. That failed our check, as it did no better between like cases than predicting no change. A defect's shift of the barrier had the measured sign in 9 of 9 cases in HSE06, as a median over sites, though 7 of those medians were under 0.1 eV. No formation energy or size of a shift was checked. The cell is neutral, so any charge on the defect comes from the electrodes, whose Fermi level sets it. Every value is for this cell's 8.8 × 10¹³ defects per cm², with no correction to a lone defect. Inside the oxide that density favours smaller charges, lowers a positive defect's levels and raises a negative one's. No value has vibrations or temperature. In r²SCAN this glass's bands lie about 0.3 eV lower in its middle than near its faces, which a charged defect feels, and which the given edges average out. "], "members": [{"member": "H, 1.6 Å from the electrode's outer plane at interface 1", "HSE06": -0.79, "LAK": -0.72, "r²SCAN": -0.74, "PBEsol": -0.81}, {"member": "O, 1.2 Å from the electrode's outer plane at interface 1", "note": "In r²SCAN the bonding also changed over 5 Å from the defect (Hf139–O197), which is particular to this model, and the bands' shifts include that dipole. Atoms there moved by up to 0.8 Å, so in another cell the energy could differ by half an eV or more.", "HSE06": -4.37, "LAK": -4.3, "r²SCAN": -4.51, "PBEsol": -4.51}], "agreement": {"margin": 0.05, "all methods": {"on_each_member's_sign": {"agree": 2, "disagree": 0}, "on_each_pair's_order": {"agree": 1, "disagree": 0}}, "LAK against HSE06": {"on_each_member's_sign": {"agree": 2, "disagree": 0}, "on_each_pair's_order": {"agree": 1, "disagree": 0}, "mean_difference": 0.07, "mean_absolute_difference_as_percent_of_the_mean_size": 2.7, "mean_absolute_difference_in_changes_between_members_as_percent_of_their_mean_size": 0.0}, "r²SCAN against HSE06": {"on_each_member's_sign": {"agree": 2, "disagree": 0}, "on_each_pair's_order": {"agree": 1, "disagree": 0}, "mean_difference": -0.045, "mean_absolute_difference_as_percent_of_the_mean_size": 3.7, "mean_absolute_difference_in_changes_between_members_as_percent_of_their_mean_size": 5.3}, "PBEsol against HSE06": {"on_each_member's_sign": {"agree": 2, "disagree": 0}, "on_each_pair's_order": {"agree": 1, "disagree": 0}, "mean_difference": -0.08, "mean_absolute_difference_as_percent_of_the_mean_size": 3.1, "mean_absolute_difference_in_changes_between_members_as_percent_of_their_mean_size": 3.4}}}, {"quantity": "the shift of the electron barrier at the nearer interface, in eV", "methods_and_checks": ["Plane-wave PAW DFT, with waves that fade out about a cutoff of 510 eV and end at 561, a shifted 2×2×1 k-mesh and 0.2 eV of Gaussian smearing, extrapolated to none. The meta-GGA r²SCAN relaxed all the atoms, and so did the screened hybrid HSE06 for a defect that was put over 3.5 Å into the oxide. The other values, with the meta-GGA LAK's and the GGA PBEsol's, are single points on r²SCAN's structures. Each functional's last run had a search for lower electronic states, and a free spin unless a note says otherwise. A hybrid gives the oxide the widest gap of these, and is the least suited to the metal. Against 10 measured barriers for electrons, in stacks with stoichiometric interfaces, HSE06 was 1.34 eV off on average (42% of their size), mostly too low. That failed our check, as it did no better between like cases than predicting no change. Against 8 measured barriers for electrons, in stacks with oxidised interfaces, HSE06 was 0.80 eV off on average (25% of their size), mostly too low. That failed our check, as it did no better between like cases than predicting no change. A defect's shift of the barrier had the measured sign in 9 of 9 cases in HSE06, as a median over sites, though 7 of those medians were under 0.1 eV. No formation energy or size of a shift was checked. The cell is neutral, so any charge on the defect comes from the electrodes, whose Fermi level sets it. Every value is for this cell's 8.8 × 10¹³ defects per cm², with no correction to a lone defect. Inside the oxide that density favours smaller charges, lowers a positive defect's levels and raises a negative one's. No value has vibrations or temperature. In r²SCAN this glass's bands lie about 0.3 eV lower in its middle than near its faces, which a charged defect feels, and which the given edges average out. "], "members": [{"member": "H, 1.6 Å from the electrode's outer plane at interface 1", "HSE06": 0.03, "LAK": 0.02, "r²SCAN": 0.02, "PBEsol": 0.02}, {"member": "O, 1.2 Å from the electrode's outer plane at interface 1", "note": "In r²SCAN the bonding also changed over 5 Å from the defect (Hf139–O197), which is particular to this model, and the bands' shifts include that dipole. Atoms there moved by up to 0.8 Å, so in another cell the energy could differ by half an eV or more.", "HSE06": 0.03, "LAK": 0.03, "r²SCAN": 0.03, "PBEsol": 0.03}], "agreement": {"margin": 0.02, "all methods": {"on_each_member's_sign": {"agree": 1, "disagree": 0, "too_close_to_tell": 1}, "on_each_pair's_order": {"agree": 0, "disagree": 0, "too_close_to_tell": 1}}, "LAK against HSE06": {"on_each_member's_sign": {"agree": 1, "disagree": 0, "too_close_to_tell": 1}, "on_each_pair's_order": {"agree": 0, "disagree": 0, "too_close_to_tell": 1}, "mean_difference": -0.005, "mean_absolute_difference_as_percent_of_the_mean_size": 16.7, "mean_absolute_difference_in_changes_between_members_as_percent_of_their_mean_size": null}, "r²SCAN against HSE06": {"on_each_member's_sign": {"agree": 1, "disagree": 0, "too_close_to_tell": 1}, "on_each_pair's_order": {"agree": 0, "disagree": 0, "too_close_to_tell": 1}, "mean_difference": -0.005, "mean_absolute_difference_as_percent_of_the_mean_size": 16.7, "mean_absolute_difference_in_changes_between_members_as_percent_of_their_mean_size": null}, "PBEsol against HSE06": {"on_each_member's_sign": {"agree": 1, "disagree": 0, "too_close_to_tell": 1}, "on_each_pair's_order": {"agree": 0, "disagree": 0, "too_close_to_tell": 1}, "mean_difference": -0.005, "mean_absolute_difference_as_percent_of_the_mean_size": 16.7, "mean_absolute_difference_in_changes_between_members_as_percent_of_their_mean_size": null}}}]}